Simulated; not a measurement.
{"material": "MgRh6As4", "space_group": "P-6m2 (187)", "method": "Plane-wave PAW DFT in our DFT code, on a perfect, fully ordered crystal, which may really be disordered, or stable only at another pressure or temperature. The main method, r²SCAN, relaxed it at 0 K within its space group, and searched its primitive cell for a lower electronic or magnetic state. Its Fermi surface is in r²SCAN, PBEsol, LAK (the meta-GGA of Lebeda, Aschebrock and Kümmel), HSE06 and r²SCAN with spin–orbit coupling, all from that structure and any moments, with no further search. Spin–orbit coupling is left out unless it's named. The interpolated bands were cut into sheets at a row of energies, for a thermal mean at 295 K, and Chambers's formula was summed over the electrons' semiclassical orbits on them, without magnetic breakdown. Except in any section on phonons, the scattering isn't calculated. Every state is assumed to have either the same mean free path λ or the same relaxation time, whose size then cancels from the weak-field Hall coefficient. In r²SCAN, PBEsol, LAK, HSE06 and r²SCAN with spin–orbit coupling the sheets are the program's coarser ones, since the run with the usual ones failed. The Hall tensors for assumed scattering in r²SCAN, PBEsol, LAK, HSE06 and r²SCAN with spin–orbit coupling, at 295 K, and any bands' parts of them, come instead from further runs, in which our own code summed the weak-field limit of Chambers's formula over the sheets' triangles, with no orbits. Those sheets were cut at the usual accuracy.", "definitions": "The Hall tensor R is that of E = (R B) × J, and is negative for electrons. Its mean is a third of its trace. The Hall density is 1/|eR|, from that mean, and counts the carriers only for a single round pocket. ρλ is the resistivity times an equal path, and its mean is that of the mean conductivity. The Hall mobility is the size of the mean R over the mean resistivity, so in an anisotropic metal it mixes directions. It's left out where the anisotropy is extreme, or puts it above the mobility for every choice of axes. The ballistic conductance is per area of the named plane. x lies along a, y in the plane of a and b, and z at right angles to both.", "tests": "Our tests, as shares of a Hall tensor's largest component (or of 0.5e-10 m³/C, if that is more), for assumed scattering: in the main method, finer meshes and sheets moved about 4,000 metals' tensors at 0 K by a median 0.3%, about one in 100 by over 10%, and the worst by 56%. Our own sum over the triangles stands in for the orbits where the usual sheets failed, where ρλ differs over tenfold between directions, or where the tensors at 0 and 295 K lie very far apart. In PBEsol, VASP with BoltzTraP2 repeated 131 cells of up to 8 atoms within a median 2.5% for equal paths and 5% for equal times, though a tenth were over about 20% off, and the worst 73%. The finer settings moved the mean transverse magnetoresistance at 100 T nm by a median 0.3% of itself and up to 20%, where it's over 0.001%. HSE06's k-mesh is twice as coarse as the others', and neither it nor the phonons' meshes were tested.", "lab_check": "Our Hall coefficients missed their lab check, which was fixed beforehand for equal paths. In 15 nonmagnetic compounds at room temperature, two of them silicides and none an aluminide, the main method's differed from the measured ones by a median 59%, with one sign wrong, and 5 of 14 elements' signs were wrong too. For equal times the compounds' differed by 57%, with no sign wrong. With the phonons' own scattering they differed by 39%, with no sign wrong, in the 14 that gave a value. Most of the measurements are of films or were read off figures, and three doubtful ones were left out. Other studies of three of our worst misses, which we looked for only afterwards, differ from those used by up to tenfold and lie nearer to ours, so these figures may overstate our errors up to twofold.", "series": ["Crystals in P-6m2 with 1+3 As, 3+3 Rh and 1 X in the primitive cell: Hall coefficients"], "doubts": ["Some of these results are doubtful; see the notes after them."], "with_the_phonons'_scattering": "Its phonons weren't calculated, so its stability is unchecked too.", "Hall_coefficient_at_295_K_for_assumed_scattering_1e-10_m3_C": {"r²SCAN": {"equal_mean_free_paths": {"field along a": 0.164, "field along c": 9.17, "mean": 3.17}, "equal_relaxation_times": {"field along a": 0.689, "field along c": 4.3, "mean": 1.89}}, "PBEsol": {"equal_mean_free_paths": {"field along a": -0.506, "field along c": 8.57, "mean": 2.52}, "equal_relaxation_times": {"field along a": 0.873, "field along c": 5.29, "mean": 2.35}}, "LAK": {"equal_mean_free_paths": {"field along a": 0.967, "field along c": 8.54, "mean": 3.49}, "equal_relaxation_times": {"field along a": 0.482, "field along c": 3.26, "mean": 1.41}}, "HSE06": {"equal_mean_free_paths": {"field along a": 1.67, "field along c": 8.22, "mean": 3.85}, "equal_relaxation_times": {"field along a": 1.44, "field along c": 2.85, "mean": 1.91}}, "r²SCAN with spin–orbit coupling": {"equal_mean_free_paths": {"field along a": 0.284, "field along c": 8.23, "mean": 2.93}, "equal_relaxation_times": {"field along a": 0.558, "field along c": 5.39, "mean": 2.17}}}, "its_mean_for_equal_paths": {"sign": "All 5 methods with a value have it positive, though they share that assumption.", "range_across_methods_1e-10_m3_C": 1.33, "as_percent_of_their_mean_size": 42.0}, "from_that_mean": {"r²SCAN": {"sign": "as of holes", "Hall_density_1e22_per_cm3": 1.97, "Hall_density_per_atom": 0.299, "Hall_mobility_for_each_nm_of_path_cm2_V_s": 1.42}, "PBEsol": {"sign": "as of holes", "Hall_density_1e22_per_cm3": 2.48, "Hall_density_per_atom": 0.376, "Hall_mobility_for_each_nm_of_path_cm2_V_s": 1.22}, "LAK": {"sign": "as of holes", "Hall_density_1e22_per_cm3": 1.79, "Hall_density_per_atom": 0.271, "Hall_mobility_for_each_nm_of_path_cm2_V_s": 1.54}, "HSE06": {"sign": "as of holes", "Hall_density_1e22_per_cm3": 1.62, "Hall_density_per_atom": 0.246, "Hall_mobility_for_each_nm_of_path_cm2_V_s": 1.58}, "r²SCAN with spin–orbit coupling": {"sign": "as of holes", "Hall_density_1e22_per_cm3": 2.13, "Hall_density_per_atom": 0.323, "Hall_mobility_for_each_nm_of_path_cm2_V_s": 1.23}}, "by_band_in_r²SCAN_for_equal_paths": {"about": "The bands near the Fermi level, upwards in energy, but for those with next to no part. Two that a screw axis sticks together on a face of the zone count as one.", "bands": [{"percent_of_the_conductivity": 55.5, "part_of_the_mean_Hall_coefficient_1e-10_m3_C": 10.9}, {"percent_of_the_conductivity": 37.7, "part_of_the_mean_Hall_coefficient_1e-10_m3_C": -6.5}, {"percent_of_the_conductivity": 6.7, "part_of_the_mean_Hall_coefficient_1e-10_m3_C": -1.2}]}, "magnetoresistance": {"about": "The rise of the resistivity in a field, in % and to no finer than 0.001, for equal paths. It depends only on the field times the path. A mean is over fields and currents along x, y and z. These values have no lab check.", "transverse_mean": {"r²SCAN": {"100 T nm": 3.3, "1000 T nm": 79.0}, "PBEsol": {"100 T nm": 2.6, "1000 T nm": 70.0}, "LAK": {"100 T nm": 3.3, "1000 T nm": 78.0}, "HSE06": {"100 T nm": 3.6, "1000 T nm": 84.0}, "r²SCAN with spin–orbit coupling": {"100 T nm": 3.2, "1000 T nm": 80.0}}, "longitudinal_mean": {"r²SCAN": {"100 T nm": 2.1, "1000 T nm": 26.0}, "PBEsol": {"100 T nm": 1.6, "1000 T nm": 23.0}, "LAK": {"100 T nm": 2.0, "1000 T nm": 26.0}, "HSE06": {"100 T nm": 2.3, "1000 T nm": 26.0}, "r²SCAN with spin–orbit coupling": {"100 T nm": 2.0, "1000 T nm": 26.0}}, "in_r²SCAN_at_100_T_nm": {"field along x": {"current along x": 1.9, "current along y": 3.3, "current along z": 4.2}, "field along y": {"current along x": 3.3, "current along y": 2.1, "current along z": 4.2}, "field along z": {"current along x": 2.5, "current along y": 2.5, "current along z": 2.3}}}, "Fermi_surface": {"r²SCAN": {"rho_lambda_1e-16_ohm_m2": {"along a": 22.7, "along c": 21.5, "mean": 22.3}, "mean_speed_1e5_m_s": 3.49, "ballistic_conductance_1e15_S_m2": {"(0001)": 0.338, "(10-10)": 0.328, "(11-20)": 0.333, "(10-11)": 0.342}}, "PBEsol": {"rho_lambda_1e-16_ohm_m2": {"along a": 20.8, "along c": 20.4, "mean": 20.7}, "mean_speed_1e5_m_s": 3.21, "ballistic_conductance_1e15_S_m2": {"(0001)": 0.356, "(10-10)": 0.356, "(11-20)": 0.361, "(10-11)": 0.366}}, "LAK": {"rho_lambda_1e-16_ohm_m2": {"along a": 23.2, "along c": 21.7, "mean": 22.7}, "mean_speed_1e5_m_s": 3.51, "ballistic_conductance_1e15_S_m2": {"(0001)": 0.335, "(10-10)": 0.322, "(11-20)": 0.327, "(10-11)": 0.337}}, "HSE06": {"rho_lambda_1e-16_ohm_m2": {"along a": 25.1, "along c": 23.0, "mean": 24.4}, "mean_speed_1e5_m_s": 4.26, "ballistic_conductance_1e15_S_m2": {"(0001)": 0.315, "(10-10)": 0.297, "(11-20)": 0.302, "(10-11)": 0.316}}, "r²SCAN with spin–orbit coupling": {"rho_lambda_1e-16_ohm_m2": {"along a": 23.9, "along c": 23.8, "mean": 23.9}, "mean_speed_1e5_m_s": 3.18, "ballistic_conductance_1e15_S_m2": {"(0001)": 0.307, "(10-10)": 0.308, "(11-20)": 0.313, "(10-11)": 0.315}}}, "at_0_K": {"Hall_coefficient_1e-10_m3_C": {"r²SCAN": {"equal_mean_free_paths": {"field along a": 0.025, "field along c": 16.4, "mean": 5.49}, "equal_relaxation_times": {"field along a": 1.87, "field along c": 7.62, "mean": 3.79}}}, "largest_change_of_a_component_with_finer_meshes_and_sheets_in_r²SCAN": {"equal_mean_free_paths": {"1e-10_m3_C": 0.13, "percent_of_the_largest_component": 0.8}, "equal_relaxation_times": {"1e-10_m3_C": 0.016, "percent_of_the_largest_component": 0.2}}}, "copper_calculated_likewise": {"Hall_coefficient_at_295_K_1e-10_m3_C": {"with_the_phonons'_scattering": {"r²SCAN": -0.399, "PBEsol": -0.389, "RPBE": -0.477}, "equal_mean_free_paths": {"r²SCAN": -0.357, "PBEsol": -0.358, "LAK": -0.35, "HSE06": -0.375}, "equal_relaxation_times": {"r²SCAN": -0.452, "PBEsol": -0.453, "LAK": -0.444, "HSE06": -0.472}}, "transverse_magnetoresistance_at_100_T_nm_percent": {"r²SCAN": 0.027, "PBEsol": 0.027, "LAK": 0.027, "HSE06": 0.028}}, "structure_in_r²SCAN": {"conventional_cell": {"lengths_A": [7.2878, 7.2878, 3.6264], "angles_deg": [90.0, 90.0, 120.0]}, "primitive_vectors_A": [[7.2878, 0.0, 0.0], [-3.6439, 6.3114, 0.0], [0.0, 0.0, 3.6264]], "fractional_sites": [["Mg", 0.0, 0.0, 0.0], ["Rh", 0.5344, 0.4656, 0.0], ["Rh", 0.5344, 0.0689, 0.0], ["Rh", 0.9311, 0.4656, 0.0], ["Rh", 0.1936, 0.8064, 0.5], ["Rh", 0.1936, 0.3871, 0.5], ["Rh", 0.6129, 0.8064, 0.5], ["As", 0.3333, 0.6667, 0.0], ["As", 0.8133, 0.1867, 0.5], ["As", 0.8133, 0.6266, 0.5], ["As", 0.3734, 0.1867, 0.5]]}, "notes_on_the_results": {"doubts": ["In HSE06 the program warned of a possible lower state, with a gap or unpaired spins, though true metals can get that warning too. None was searched for.", "In r²SCAN its bands' parts of the mean Hall coefficient for equal paths nearly cancel, so unequal scattering could change even its sign."]}, "run_times": ["r²SCAN relaxation of the crystal, with a search for lower electronic states, in our DFT code (11 atoms): 289 s on 32 vCPUs (AMD EPYC).", "r²SCAN Fermi sheets at 295 K, with their orbits in a magnetic field, in our DFT code, in which at least one calculation stopped for want of memory: 43 s on 16 vCPUs (AMD EPYC).", "r²SCAN Fermi sheets at 295 K, with their orbits in a magnetic field, in our DFT code (11 atoms): 284 s on 16 vCPUs (Intel Xeon).", "r²SCAN Fermi sheets at 0 K, with their orbits in a magnetic field, in our DFT code, 2 runs (11 atoms): 101 to 157 s each on 16 vCPUs (AMD EPYC, Intel Xeon).", "PBEsol Fermi sheets at 295 K, with their orbits in a magnetic field, in our DFT code, in which at least one calculation stopped for want of memory: 63 s on 16 vCPUs (Intel Xeon).", "PBEsol Fermi sheets at 295 K, with their orbits in a magnetic field, in our DFT code (11 atoms): 91 s on 16 vCPUs (Intel Xeon).", "LAK Fermi sheets at 295 K, with their orbits in a magnetic field, in our DFT code, in which at least one calculation stopped for want of memory: 147 s on 16 vCPUs (Intel Xeon).", "LAK Fermi sheets at 295 K, with their orbits in a magnetic field, in our DFT code (11 atoms): 61 s on 16 vCPUs (AMD EPYC).", "HSE06 Fermi sheets at 295 K, with their orbits in a magnetic field, in our DFT code, in which at least one calculation stopped for want of memory: 185 s on 16 vCPUs (Intel Xeon).", "HSE06 Fermi sheets at 295 K, with their orbits in a magnetic field, in our DFT code (11 atoms): 133 s on 16 vCPUs (Intel Xeon).", "r²SCAN with spin–orbit coupling Fermi sheets at 295 K, with their orbits in a magnetic field, in our DFT code, in which at least one calculation stopped for want of memory: 118 s on 16 vCPUs (AMD EPYC).", "r²SCAN with spin–orbit coupling Fermi sheets at 295 K, with their orbits in a magnetic field, in our DFT code (11 atoms): 142 s on 16 vCPUs (Intel Xeon).", "r²SCAN Fermi sheets at 295 K, for the sum over their triangles, in our DFT code (11 atoms): 1,619 s on 16 vCPUs (Intel Xeon).", "PBEsol Fermi sheets at 295 K, for the sum over their triangles, in our DFT code, in which at least one calculation stopped for want of memory (11 atoms): 103 s on 16 vCPUs (Intel Xeon).", "PBEsol Fermi sheets at 295 K, for the sum over their triangles, in our DFT code (11 atoms): 1,553 s on 32 vCPUs (Intel Xeon).", "LAK Fermi sheets at 295 K, for the sum over their triangles, in our DFT code (11 atoms): 690 s on 16 vCPUs (AMD EPYC).", "HSE06 Fermi sheets at 295 K, for the sum over their triangles, in our DFT code, in which at least one calculation stopped for want of memory (11 atoms): 263 s on 16 vCPUs (Intel Xeon 6975P-C).", "HSE06 Fermi sheets at 295 K, for the sum over their triangles, in our DFT code, in which at least one calculation stopped for want of memory (11 atoms): 118 s on 32 vCPUs (AMD EPYC).", "HSE06 Fermi sheets at 295 K, for the sum over their triangles, in our DFT code (11 atoms): 3,437 s on 32 vCPUs (Intel Xeon).", "r²SCAN with spin–orbit coupling Fermi sheets at 295 K, for the sum over their triangles, in our DFT code (11 atoms): 2,018 s on 16 vCPUs (Intel Xeon)."]}